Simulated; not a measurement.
{"stack_from_the_bottom_up": "W(001) | about 7.5 Cl atoms per nm² | W(001)", "subject": "The electrical resistance and the adhesion of a join that holds foreign atoms, such as an etch, a precursor or the air leaves, as at the floor of a via in a chip's wiring.", "series": ["Conductors on both sides of about 7.5 Cl atoms per nm² (what changes is the conductor)", "About 7.5 foreign atoms per nm² between two crystals of W(001) (what changes is their element)"], "method": {"structure": "Plane-wave PAW r²SCAN in our DFT code, at 0 K, with a smooth cutoff centred on 450 eV and no spin–orbit coupling. The slab has 90 atoms and 60 Å², with vacuum beyond it and a dipole correction. Its crystals share one plane lattice, at which each bulk was relaxed along the normal. Each lead's outer planes keep that bulk's spacing, and the upper ones move as one block. The rest was relaxed with 12 k-points in the plane and 0.2 eV of Gaussian smearing, without spin.", "search": "The learned potentials PET-MAD-XS and PET-MAD proposed forms, in 1,350 relaxations and short anneals. Those varied each crystal's translation and twin, the foreign atoms' places, and the number of each lead's atoms at its face (by whole formula units), which come from or go to its bulk. 2 of 4 independent searches ended within 0.01 J/m² of PET-MAD's lowest. r²SCAN relaxed 12 forms, and the lowest that kept both leads' crystals whole is given. The faces, their orientation and the repeat were chosen, and the foreign atoms were kept at the join and from forming a gas's molecules, so their loss wasn't tried.", "resistance": "Landauer transmission at zero bias between two semi-infinite perfect crystals, from plane-wave PAW DFT in our DFT code, in r²SCAN, PBEsol, LAK (the meta-GGA of Lebeda, Aschebrock and Kümmel) and PBEsol+SOC (with spin–orbit coupling), all on one structure. The junction's potential comes from a slab of 162 atoms, with about 15 Å or more of each crystal, k-points that span 38 Å or more, a Gaussian smearing of 0.1 eV and no search for lower electronic states. Each crystal's potential comes from a bulk run of its own. The plane waves fade out smoothly around 360 eV in r²SCAN, 390 eV in PBEsol, 570 eV in LAK and 390 eV in PBEsol+SOC. The conductance per area, G, is averaged over the electrons' energies at 300 K, with the atoms at rest, and is summed over 86 inequivalent k-points in r²SCAN, on a fixed mesh of 14×12. With G₁ and G₂ the perfect crystals' ballistic conductances, the specific resistance is 1/G − (1/G₁ + 1/G₂)/2, a formula that takes the arriving electrons' directions to be randomised. 1 fΩ m² is 10⁻¹⁵ Ω m².", "adhesion": "The work of separation is the least that was found for a cut at the join, with the foreign atoms free to take any place on either face, so a fast crack may need more. The leads' atoms only relax after each such move, though that can rebuild a face. None comes from or goes to the bulk on parting, so the faces keep any vacancies of the join. The potentials relaxed 941 partings, and r²SCAN their best 6. Those came from two independent searches, whose works agreed within 0.01 J/m². They tried other places for the foreign atoms only in cuts that ran among them or within about a plane of the nearest, though then from any depth, and only relaxed the other cuts. Each half keeps the stack's plane lattice, and was shaken and relaxed by r²SCAN, with no other search for reconstructions. The energies are single points with 30 k-points and 0.15 eV of smearing, extrapolated to none, each with a search for lower electronic states, which tries other magnetic orders in r²SCAN only. PBEsol and RPBE use r²SCAN's structures, scaled evenly to their own mean volume of the two leads."}, "checks_and_errors": {"resistance": "This method missed its lab check. On sharp joins of 27 pairs of elemental metals, the main method differed from the resistances measured in cold, mostly sputtered multilayers by a factor of 1.8 on average, with 16 too high, and several off by over threefold. A magnet counted by a quarter of the sum of its two spins' resistances. Without the 4 pairs that mix most in those samples the mean factor was 1.6. Where two pairs' measurements differ by over 75%, it ordered them rightly 83% of the time. Through a layer of h-BN it was many orders of magnitude under the one measurement, whose transferred sheet may not have been in clean contact. We found no usable measurement for a conducting liner, a residue or a compound's join. As a second code, SIESTA with TBtrans repeated 88 of our smaller junctions in PBEsol, on the same structures and by the same formula. Of those, 53 had a liner or residue, and 81 were drawn at random. It gave no result on 2 more. It hadn't finished 2 more. Our DFT code's whole resistance differed from SIESTA's by a median 1.9%, and by at most 17%.", "adhesion": "Works of adhesion missed our lab check, on 12 similar pairs, nearly all with Cu. Clean cells at 0 K differed from the measurements, most of which were made hot, by 99% of their size on average (10 too high).", "our_tests_of_these_stacks": "In 12 stacks, longer leads with refined k-points moved the resistance by under 4%, but by 9% through graphene. In eight, denser k-points moved the work by under 1%. The structure is far less sure. Nearly tied forms have differed twofold in resistance. In ten such joins a repeat of 1.6 to 2 times the area, with nearly the same amount, changed the resistance by a median 11% and by up to 33%. It changed the work by a median 11% and by up to 43%, except that the weakest join's doubled. Those changes include any misses of the searches. In 12 drawn at random, a search of twice the effort from another seed ended over 0.01 J/m² lower twice and higher twice, by up to 0.09 J/m² (about 4% of a typical work). ", "limits": "A join with foreign atoms is in the lowest form that was found with the conductors' faces free to rearrange, and not as a process would leave it. Leads of one conductor are aligned or twinned, so their clean join has no ordinary grain boundary and little or no resistance, whereas two conductors' has its own. The repeat is too small for wide islands. Semilocal functionals can make an oxide or a halide conduct too well."}, "layers_in_r²SCAN": {"lower W": {"crystal": "bcc", "surface_cells": 6, "principal_strains_in_the_plane_percent": [0.0, 0.0], "strain_along_the_normal_percent": 0.0}, "Cl": {"atoms": {"Cl": 5}, "atoms_per_nm2": 8.3, "range_of_their_heights_A": 3.09}, "upper W": {"crystal": "bcc", "surface_cells": 6, "principal_strains_in_the_plane_percent": [0.0, 0.0], "strain_along_the_normal_percent": 0.0, "least_angle_between_its_closest_rows_and_those_of_the_crystal_below_deg": 0}, "the_conductor's_atoms_at_the_join_beyond_two_perfect_faces": 1}, "resistance": {"by_method": {"r²SCAN": {"specific_resistance_fOhm_m2": 1.88, "conductance_per_fOhm_m2": 0.3327, "perfect_crystal's_ballistic_conductance_per_fOhm_m2": 0.885, "percent_of_channels_reflected": 62.4, "change_in_the_resistance_on_every_other_k_point_percent": 0.6}, "PBEsol": {"specific_resistance_fOhm_m2": 1.71, "conductance_per_fOhm_m2": 0.3634, "perfect_crystal's_ballistic_conductance_per_fOhm_m2": 0.958, "percent_of_channels_reflected": 62.1, "change_in_the_resistance_on_every_other_k_point_percent": -1.3}, "LAK": {"specific_resistance_fOhm_m2": 2.08, "conductance_per_fOhm_m2": 0.2971, "perfect_crystal's_ballistic_conductance_per_fOhm_m2": 0.775, "percent_of_channels_reflected": 61.7, "change_in_the_resistance_on_every_other_k_point_percent": 0.8}, "PBEsol+SOC": {"specific_resistance_fOhm_m2": 1.98, "conductance_per_fOhm_m2": 0.3126, "perfect_crystal's_ballistic_conductance_per_fOhm_m2": 0.82, "percent_of_channels_reflected": 61.9, "change_in_the_resistance_on_every_other_k_point_percent": 2.6}}, "range_across_methods_as_percent_of_their_mean": 19.3, "what_it_adds_to_a_via_of_10_by_10_nm_in_r²SCAN_ohm": 18.8}, "adhesion": {"the weakest cut": {"work_of_separation_J_m2": {"r²SCAN": 1.44, "PBEsol": 1.9, "RPBE": 0.72}, "Cl_atoms_on_each_half": {"lower": 3, "upper": 2}, "outer_layers_of_each_relaxed_half_ending_at_its_face": {"lower": "6 W / 5 W / 3 Cl", "upper": "6 W / 2 W / 1 Cl / 1 Cl"}, "work_functions_of_the_parted_faces_in_r²SCAN_eV": {"lower half": 4.73, "upper half": 4.46}}}, "other_low_forms": [{"r²SCAN_energy_over_the_given_form_J_m2": 0.043, "the_conductor's_atoms_at_the_join_beyond_two_perfect_faces": 0, "r²SCAN_specific_resistance_fOhm_m2": 2.01}, {"r²SCAN_energy_over_the_given_form_J_m2": 0.076, "the_conductor's_atoms_at_the_join_beyond_two_perfect_faces": 0, "r²SCAN_specific_resistance_fOhm_m2": 2.13}], "with_copper_for_comparison": {"Cu(111) | about 7.5 Cl atoms per nm² | Cu(111)": {"specific_resistance_fOhm_m2": {"r²SCAN": 3.69, "PBEsol": 2.92, "LAK": 4.34}, "work_of_separation_J_m2": {"r²SCAN": 0.26, "PBEsol": 0.26}}}, "bonds_and_charges_in_r²SCAN": {"Cl": {"its_atoms": {"Cl": {"atoms": 5, "mean_bader_charge_e": -0.7, "mean_hirshfeld_moment_muB": 0.0}}, "their_neighbours": {"Cl-Cl": {"shortest_A": 2.86}, "Cl-W": {"shortest_A": 2.35, "within_2.96_A": {"for_each_atom": 3.6, "mean_A": 2.48}}}, "the_leads'_atoms_within_its_range_of_heights": {"W": {"atoms": 3, "mean_bader_charge_e": 0.08, "mean_hirshfeld_moment_muB": 0.0}}, "the_leads'_atoms_that_it_touches_beyond_that_range": {"W": {"atoms": 14, "mean_bader_charge_e": 0.17, "mean_hirshfeld_moment_muB": 0.0}}}, "the leads' deeper relaxed planes": {"lower W": {"W": {"atoms": 16, "mean_bader_charge_e": 0.03, "mean_hirshfeld_moment_muB": 0.0}}, "upper W": {"W": {"atoms": 16, "mean_bader_charge_e": 0.03, "mean_hirshfeld_moment_muB": 0.0}}}, "net_bader_charge_e_per_nm2": {"Cl": -5.8}}, "notes": ["From the bottom up, the repeat's layers of atoms around the Cl are 6 W / 6 W / 5 W + 1 Cl / 3 Cl + 3 W / 5 W + 1 Cl / 6 W / 6 W, with 1.6, 1.6, 1.7, 1.7, 1.6 and 1.6 Å between their mean heights. The plane there that the fewest bonds between the leads' atoms cross has 43% as many as in the lower crystal, counting a bond as fading from 2.83 to 3.16 Å.", "On parting, 1 W of the leads moved by over 1 Å (up to 3.0), and the work includes whatever that rebuilding gains.", "r²SCAN found moments of up to 0.8 μB in the stack, 0.9 μB in the lower half and 0.8 μB in the upper half, counting the slab's far faces. The other methods' single points lost them, so those moments may be an artefact of r²SCAN."], "structure": {"about": "The relaxed slab. Its first 18 atoms and its next 18 are perfect crystal, which the lower and the upper lead continue.", "cell_A": [[7.0861, 0.0, 0.0], [2.8344, 8.5033, 0.0], [0.0, 0.0, 37.0]], "atoms_A": [["W", 3.543, 3.543, 9.669], ["W", 6.377, 4.96, 9.669], ["W", 2.126, 6.377, 9.669], ["W", 4.96, 7.795, 9.669], ["W", 4.96, 0.709, 9.669], ["W", 0.709, 2.126, 9.669], ["W", 1.417, 4.252, 8.084], ["W", 4.252, 5.669, 8.084], ["W", 7.086, 7.086, 8.084], ["W", 0.0, 0.0, 8.084], ["W", 2.834, 1.417, 8.084], ["W", 5.669, 2.834, 8.084], ["W", 6.377, 4.96, 6.5], ["W", 2.126, 6.377, 6.5], ["W", 4.96, 7.795, 6.5], ["W", 4.96, 0.709, 6.5], ["W", 0.709, 2.126, 6.5], ["W", 3.543, 3.543, 6.5], ["W", 3.544, 3.543, 25.762], ["W", 6.378, 4.96, 25.762], ["W", 2.126, 6.377, 25.762], ["W", 4.961, 7.794, 25.762], ["W", 4.961, 0.708, 25.762], ["W", 0.709, 2.125, 25.762], ["W", 5.669, 2.834, 27.346], ["W", 1.418, 4.251, 27.346], ["W", 4.252, 5.668, 27.346], ["W", 7.087, 7.086, 27.346], ["W", 0.001, 0.0, 27.346], ["W", 2.835, 1.417, 27.346], ["W", 0.709, 2.125, 28.931], ["W", 3.544, 3.543, 28.931], ["W", 6.378, 4.96, 28.931], ["W", 2.126, 6.377, 28.931], ["W", 4.961, 7.794, 28.931], ["W", 4.961, 0.708, 28.931], ["W", 4.988, 0.772, 15.991], ["W", 1.409, 4.175, 17.716], ["W", 3.585, 3.55, 16.021], ["W", 6.493, 4.758, 16.031], ["W", 9.117, 6.355, 15.775], ["W", 0.72, 2.043, 16.056], ["W", 2.86, 1.437, 14.474], ["W", 5.69, 2.831, 14.461], ["W", 1.42, 4.232, 14.428], ["W", 4.257, 5.695, 14.38], ["W", 7.036, 7.102, 14.344], ["W", 7.07, 0.003, 14.371], ["W", 0.709, 2.118, 12.841], ["W", 3.55, 3.53, 12.839], ["W", 6.379, 4.959, 12.823], ["W", 2.13, 6.369, 12.788], ["W", 4.937, 7.833, 12.801], ["W", 4.959, 0.703, 12.828], ["W", 5.673, 2.833, 11.262], ["W", 1.419, 4.243, 11.261], ["W", 4.252, 5.663, 11.246], ["W", 7.086, 7.086, 11.246], ["W", 7.079, 0.006, 11.236], ["W", 2.833, 1.422, 11.244], ["W", 9.117, 6.355, 19.656], ["W", 5.705, 2.873, 17.716], ["W", 4.988, 0.772, 19.44], ["W", 0.72, 2.043, 19.375], ["W", 3.585, 3.55, 19.41], ["W", 6.493, 4.758, 19.4], ["W", 4.258, 5.695, 21.051], ["W", 7.036, 7.102, 21.087], ["W", 7.07, 0.003, 21.06], ["W", 2.86, 1.437, 20.957], ["W", 5.69, 2.831, 20.97], ["W", 1.42, 4.232, 21.003], ["W", 6.38, 4.959, 22.608], ["W", 2.13, 6.369, 22.643], ["W", 4.937, 7.833, 22.63], ["W", 4.959, 0.703, 22.603], ["W", 0.709, 2.118, 22.59], ["W", 3.551, 3.529, 22.592], ["W", 1.419, 4.243, 24.17], ["W", 4.252, 5.663, 24.185], ["W", 7.087, 7.086, 24.185], ["W", 7.08, 0.006, 24.195], ["W", 2.833, 1.422, 24.187], ["W", 5.674, 2.833, 24.169], ["Cl", 8.009, 7.537, 17.716], ["Cl", 5.48, 6.878, 19.258], ["Cl", 5.48, 6.878, 16.173], ["Cl", 1.065, 0.297, 17.716], ["Cl", 3.336, 5.772, 17.716], ["W", 3.026, 1.659, 17.716]]}, "run_times": ["r²SCAN relaxation of a bulk crystal, in our DFT code (1 atoms): 11 s on 16 vCPUs (AMD EPYC).", "r²SCAN relaxation of the bulk crystals on their common plane lattice, in our DFT code (1 atoms): 16 s on 16 vCPUs (Intel Xeon).", "search for the stack's forms with the learned potentials PET-MAD-XS and PET-MAD, 4 runs (89 to 90 atoms): 866 to 1,858 s each on 16 vCPUs (AMD EPYC, Intel Xeon).", "r²SCAN relaxation of the stack, in our DFT code, 12 runs (87 to 91 atoms): 163 to 911 s each on 16 vCPUs (AMD EPYC, AMD EPYC 9755, Intel Xeon, Intel Xeon 6975P-C, Intel Xeon Platinum 8488C).", "r²SCAN single point of a strained bulk crystal, in our DFT code (1 atoms): 14 s on 16 vCPUs (AMD EPYC).", "r²SCAN single point, in our DFT code, 5 runs (44 to 90 atoms): 5,567 to 8,398 s each on 16 vCPUs (AMD EPYC 9R45, Intel Xeon).", "search for the weakest cut with the learned potentials PET-MAD-XS and PET-MAD, 2 runs (90 atoms): 244 to 253 s each on 16 vCPUs (AMD EPYC).", "r²SCAN relaxation of one of the parted halves, in our DFT code, 12 runs (41 to 49 atoms): 64 to 270 s each on 16 vCPUs (AMD EPYC, Intel Xeon).", "PBEsol relaxation of a bulk crystal, in our DFT code (1 atoms): 10 s on 16 vCPUs (AMD EPYC).", "PBEsol single point, in our DFT code, 2 runs (44 to 46 atoms): 152 to 401 s each on 16 vCPUs (AMD EPYC, Intel Xeon).", "RPBE relaxation of a bulk crystal, in our DFT code (1 atoms): 14 s on 16 vCPUs (AMD EPYC).", "RPBE single point, in our DFT code, 2 runs (44 to 46 atoms): 177 to 258 s each on 16 vCPUs (AMD EPYC, Intel Xeon).", "PBEsol single point, in our DFT code (90 atoms): 19 s on one H100.", "RPBE single point, in our DFT code (90 atoms): 22 s on one H100.", "r²SCAN transmission in our DFT code, 3 runs (161 to 162 atoms): 54 to 76 s each on one H100.", "PBEsol transmission in our DFT code (162 atoms): 57 s on one H100.", "LAK transmission in our DFT code (162 atoms): 85 s on one H100.", "PBEsol+SOC transmission in our DFT code (162 atoms): 279 s on one H100."]}